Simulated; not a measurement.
{"formula": "La6BiSb3As2", "space_group": "C2/m", "property": "electric field gradients and quadrupole couplings", "method": {"name": "r²SCAN+rVV10", "program": "dft", "known_error": "In our tests on 74 crystals, 83 quadrupole couplings of various elements lay typically 10% from the measured ones, and within 25% four times in five, though small ones can be far off."}, "notes": ["The gradients are for atoms at rest. Vzz is the tensor's principal value of largest size. A coupling is the size of eQVzz/h, for the isotope's tabulated quadrupole moment Q (Stone, IAEA, INDC(NDS)-0833, 2021, and for Bi arXiv:2503.19488). A site's number counts its element's sites in the structure's order. The gradients are calculated with harder PAW data than usual, which can change the gradients at elements other than Bi by about a tenth.", "Spin–orbit coupling is left out, which can move the gradients at and beside Bi and Sb. In our tests it moved some heavy elements' by next to nothing, and Bi's in Bi₂Se₃ by over half."], "caution": "Some of these results are doubtful; see the notes after them.", "structure": {"cell": {"a": 19.809, "b": 4.539, "c": 9.113, "beta": 103.31}, "sites": [["La", "4i", 0.1694, 0, 0.0952], ["La", "4i", 0.1704, 0, 0.5755], ["La", "4i", 0.4949, 0, 0.7438], ["Bi", "2a", 0, 0, 0], ["Sb", "2c", 0, 0, 0.5], ["Sb", "4i", 0.3354, 0, 0.1682], ["As", "4i", 0.3318, 0, 0.6643]], "relaxed_in": "r²SCAN+rVV10", "starting_structure": "a calculated one from the Alexandria database"}, "values": {"sites": {"La1": {"Vzz_1e21_V_per_m2": -1.02, "asymmetry": 0.11, "isotope": "139La", "quadrupole_coupling_size_MHz": 5.08, "highest_NQR_line_MHz": 1.09}, "La2": {"Vzz_1e21_V_per_m2": 0.44, "asymmetry": 0.62, "isotope": "139La", "quadrupole_coupling_size_MHz": 2.19, "highest_NQR_line_MHz": 0.45}, "La3": {"Vzz_1e21_V_per_m2": 0.89, "asymmetry": 0.08, "isotope": "139La", "quadrupole_coupling_size_MHz": 4.42, "highest_NQR_line_MHz": 0.947}, "Bi": {"Vzz_1e21_V_per_m2": 1.07, "asymmetry": 0.06, "Vzz_axis": "towards a neighbouring La", "isotope": "209Bi", "quadrupole_coupling_size_MHz": 10.9, "highest_NQR_line_MHz": 1.81}, "Sb1": {"Vzz_1e21_V_per_m2": 2.13, "asymmetry": 0.02, "isotope": "121Sb", "quadrupole_coupling_size_MHz": 28.0, "highest_NQR_line_MHz": 8.39}, "Sb2": {"Vzz_1e21_V_per_m2": -1.3, "asymmetry": 0.02, "isotope": "121Sb", "quadrupole_coupling_size_MHz": 17.1, "highest_NQR_line_MHz": 5.14}, "As": {"Vzz_1e21_V_per_m2": -0.56, "asymmetry": 0.92, "isotope": "75As", "quadrupole_coupling_size_MHz": 4.24, "highest_NQR_line_MHz": 2.4}}}, "ground_state": {"method": "r²SCAN+rVV10", "program": "dft", "energy_above_hull_meV_per_atom": 23, "magnetic_order": "none"}, "notes_on_the_results": {"notes": ["At Bi, a coarser mesh of k-points changes the gradient by 15%.", "By Löwdin's projections, Bi's p orbital along the axis of Vzz holds 1.28 electrons, and the two across it 1.28 each on average. These counts move charge from anions to cations, so they compare only between sites with like neighbours, and to about 0.03 electron. In our tests an imbalance of under 0.2 electron followed the gradient poorly.", "At La1, La2, La3, Sb1, Sb2 and As, a coarser mesh of k-points may change the gradient by up to a quarter, or by 0.04 × 10²¹ V/m² where it is small.", "Where the asymmetry is near 1, Vzz's sign and axis say little.", "The remaining notes are on the crystal's structure and ground state.", "Spin–orbit coupling takes the ground state's density of states at the Fermi level from 0.07 to 0.10 per eV per atom."]}, "run_times": {"this_property": ["r²SCAN+rVV10 single point with electric field gradients, 2 runs (12 atoms, 800 eV cutoff): 49 s (240 k-points) and 92 s (525 k-points) on 16 vCPUs (AMD EPYC).", "r²SCAN+rVV10 single point (12 atoms, 240 k-points): 31 s on 16 vCPUs (AMD EPYC).", "Together these used 46 vCPU-minutes."]}}